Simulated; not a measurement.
{"material": "rutile TiO₂ with 1 S for O in 16 formula units, stress-free", "wanted": "its energy against competing phases", "series": ["rutile TiO₂ with n times 1 S for O, in the lowest arrangement found, stress-free: the share changes", "rutile TiO₂ with n times 1 S for O, with its cations in a quasi-random order, stress-free: the share changes"], "method": "Plane-wave PAW DFT in VASP 6.6.1 (a patched build, r10), at 0 K and without spin, in a neutral periodic cell, Ti₁₆O₃₁S. It has a cutoff of 600 eV, mostly the GW potentials, a correction for Pulay stress, and 8 k-points, moved a quarter of a step off Γ. The learned potential PET-MAD searched for distortions from 34 shaken starts, and PBEsol relaxed its lowest 2 minima and went on from the lowest. Each functional relaxed the atoms and the lattice itself, and went on downhill wherever a vibration at Γ was unstable, alone or with a strain, whose stiffness was taken from the learned potential. So only distortions with this cell's period were tried. Each other phase has its own search and relaxations, in a cell and on a k-mesh of its own. The α-PbO₂-type cell had no test of its vibrations in DFT. HSE06's energies are for the r²SCAN+rVV10 structures, as PBEsol's on a fine k-mesh plus the hybrid's change from it on a coarse one.", "definitions": "A formula unit is that of the undoped host, TiO₂, with its share of any added or missing atoms. Energies have no zero-point or thermal part, and no surfaces. A cell's framework is the bonds of the cations on Ti's sites, up to 1.3 times each one's mean length. The cell counts as its phase while it keeps most of the ideal framework's bonds, gains few others, and keeps roughly its shape, so it may be tilted, distorted, or rebuilt around a dopant. Coordinations are Hoppe's effective ones.", "known_errors": ["Against measurements, where the first method is judged by marks that were set beforehand.", "The enthalpy from undoped rutile to anatase, brookite and α-PbO₂-type TiO₂, in r²SCAN+rVV10, PBEsol, the LDA and HSE06: 3 changes are off by 169%, 287%, 240% and 305% of their mean size (mark 50%); the sign is right in 0, 0, 0 and 0 of 3 (mark 100%). That misses.", "Every method here puts undoped anatase, brookite and α-PbO₂-type TiO₂ below rutile, though all three are measured to lie above it.", "In four cases, finer k-meshes moved these energies by up to 1.5 meV per formula unit (6% of that difference), and HSE06's by up to 4 meV (1% of that one).", "A doped cell is one arrangement, and not an average over them. So the arrangement, and the cell's shape, can decide the sign of a change, and of a trend with the share.", "The learned potential slightly favours polar forms. Of the first 135 cells that were searched again from another seed, two ended lower, by 1 and 4 meV per formula unit. "], "the anatase phase's energy over the rutile one's, in meV per formula unit": {"r²SCAN+rVV10": 2.5, "PBEsol": -49.4, "LDA": -26.8, "HSE06": -78.9, "methods_agree_on_the_sign": "no"}, "the α-PbO₂-type phase's energy over the rutile one's, in meV per formula unit": {"r²SCAN+rVV10": -14.0, "PBEsol": -9.7, "LDA": -18.6, "HSE06": 8.4, "methods_agree_on_the_sign": "no"}, "changes": {"from": "rutile TiO₂, stress-free", "the anatase phase's energy over the rutile one's, in meV per formula unit": {"r²SCAN+rVV10": 6.8, "PBEsol": 13.4, "LDA": 7.8, "HSE06": 12.4, "methods_agree_on_the_sign": "yes"}, "the α-PbO₂-type phase's energy over the rutile one's, in meV per formula unit": {"r²SCAN+rVV10": 12.6, "PBEsol": 12.7, "LDA": 9.9, "HSE06": 14.6, "methods_agree_on_the_sign": "yes"}}, "each_phase_in_r²SCAN+rVV10": {"rutile": {"space_group": "Fmm2", "a_b_c_A": [4.639, 4.639, 2.965], "volume_per_formula_unit_A3": 31.89, "mean_bond_A_and_coordination": {"Ti": [1.952, 5.6]}, "framework's_bonds": {"ideal": 96, "lost": 0, "new": 0}, "largest_shift_from_an_ideal_site_A": 0.35, "HSE06_gap_eV": 2.46}, "anatase": {"space_group": "P1", "a_b_c_A": [3.815, 3.776, 9.593], "volume_per_formula_unit_A3": 34.55, "mean_bond_A_and_coordination": {"Ti": [1.95, 5.8]}, "framework's_bonds": {"ideal": 96, "lost": 0, "new": 0}, "largest_shift_from_an_ideal_site_A": 0.77, "HSE06_gap_eV": 2.86}, "α-PbO₂-type": {"space_group": "P1", "a_b_c_A": [4.596, 5.532, 4.904], "volume_per_formula_unit_A3": 31.15, "mean_bond_A_and_coordination": {"Ti": [1.941, 5.3]}, "framework's_bonds": {"ideal": 96, "lost": 0, "new": 0}, "largest_shift_from_an_ideal_site_A": 0.39, "HSE06_gap_eV": 3.19}}, "run_times": ["a search with the learned potential PET-MAD, 3 runs (48 atoms): 122 to 378 s each on 16 vCPUs (AMD EPYC).", "PBEsol relaxation in VASP, 8 runs (48 atoms): 186 to 1,301 s each on 32 vCPUs (AMD EPYC, Intel Xeon).", "PBEsol forces on displaced atoms in VASP, 18 runs (48 atoms): 1,577 to 3,843 s each on 32 vCPUs (AMD EPYC, Intel Xeon).", "r²SCAN+rVV10 relaxation in VASP, 4 runs (48 atoms): 556 to 1,511 s each on 32 vCPUs (AMD EPYC).", "PBEsol permittivity and Born charges by perturbation theory in VASP, 3 runs (48 atoms): 1,969 to 5,832 s each on 32 vCPUs (AMD EPYC).", "r²SCAN+rVV10 forces on displaced atoms in VASP, 14 runs (48 atoms): 665 to 1,765 s each on 32 vCPUs (AMD EPYC, Intel Xeon).", "r²SCAN+rVV10 relaxation under constant forces in VASP, 2 runs (48 atoms): 1,755 to 3,038 s each on 32 vCPUs (AMD EPYC).", "r²SCAN+rVV10 levels on a fine mesh in VASP (48 atoms): 1,549 s on 32 vCPUs (AMD EPYC).", "PBEsol relaxation under constant forces in VASP (48 atoms): 1,270 s on 32 vCPUs (AMD EPYC).", "PBEsol levels on a fine mesh in VASP, 4 runs (48 atoms): 797 to 1,115 s each on 32 vCPUs (AMD EPYC).", "LDA relaxation in VASP, 3 runs (48 atoms): 258 to 1,087 s each on 32 vCPUs (AMD EPYC).", "LDA forces on displaced atoms in VASP, 6 runs (48 atoms): 204 to 3,434 s each on 32 vCPUs (AMD EPYC, Intel Xeon).", "LDA permittivity and Born charges by perturbation theory in VASP (48 atoms): 2,895 s on 32 vCPUs (AMD EPYC).", "LDA relaxation under constant forces in VASP (48 atoms): 777 s on 32 vCPUs (Intel Xeon).", "LDA levels on a fine mesh in VASP (48 atoms): 865 s on 32 vCPUs (AMD EPYC).", "HSE06 single point in VASP, 3 runs (48 atoms): 1,131 to 1,927 s each on 32 vCPUs (AMD EPYC).", "dielectric-dependent hybrid single point in VASP (48 atoms): 1,192 s on 32 vCPUs (AMD EPYC)."]}